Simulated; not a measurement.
{"formula": "Co3InSn2", "space_group": "P6/mmm", "property": "Bader charges", "method": {"name": "r²SCAN, with Bader's analysis of the density", "program": "our DFT code", "known_error": "In our tests on over 100 crystals, our DFT code's and VASP's mean charges of an element differed by 0.01 e in the median, and by about 0.3 e at most, in perchlorates, where our DFT code's match a calculation with all the electrons."}, "notes": ["Sites are numbered by element in the order of the structure's list, and are given only where an element's atoms differ by 0.05 e or more.", "A range is over the atoms of one site, which the magnetic order or its distortion makes unlike.", "A Bader charge is not an oxidation state: in a salt it's usually smaller, and in an alloy it also counts how the atoms share the space.", "Our own script averages the atoms' charges, and gives any maximum of the density on a bond between two like atoms of a non-metal or metalloid to those atoms.", "Electrons between the atoms, as in an electride, count as an atom's unless the density has a maximum there.", "The values leave out spin–orbit coupling.", "The remaining notes are on the crystal's structure and ground state.", "r²SCAN puts the magnetic metals Cr, Fe and Co too low in energy beside many of their compounds, so one that has been made can seem unstable, most of all where that element is among its competing phases. r²SCAN puts grey tin, the reference for Sn, about 0.1 eV per atom too far below white tin, the metal (against the real difference in Mehl et al., arXiv:2010.07168). So a metal's formation energy can be about 0.1 eV too high for each Sn atom, as our fit to measured intermetallics also finds, with a wide scatter. That changes its energy above the hull only where elemental Sn is a competing phase.", "r²SCAN can give a metal moments that are too large, or that the real one lacks, and can choose the wrong order."], "caution": "The crystal's structure or ground state is in some doubt; see the notes after the results.", "structure": {"cell": {"a": 5.305, "c": 4.227}, "sites": [["Co", "3f", 0.5, 0, 0], ["In", "1a", 0, 0, 0], ["Sn", "2d", "1/3", "2/3", 0.5]], "relaxed_in": "r²SCAN", "starting_structure": "a calculated one, made by putting other elements into a structure from the Materials Project or the Crystallography Open Database and relaxing it with the learned potential PET-OMat"}, "values": {"mean_charges_e": {"Co": -0.26, "In": 0.34, "Sn": 0.21}, "charges_of_unlike_sites_e": {"Co": {"from": -0.29, "to": -0.24}}, "mean_basin_volumes_Å3": {"Co": 13.4, "In": 21.6, "Sn": 20.6}}, "ground_state": {"method": "r²SCAN", "program": "our DFT code", "energy_above_hull_meV_per_atom": 34, "magnetic_order": "antiferromagnetic"}, "notes_on_the_results": {"notes": ["The remaining notes are on the crystal's structure and ground state.", "In its magnetic order, a distortion strains the crystal by up to 1.4% and shifts atoms by up to 0.02 Å, which is averaged out in the structure that is given."]}, "run_times": {"this_property": ["Our DFT code, r²SCAN single point with Bader charges (12 atoms, 480 k-points, spin-polarised): 35 s on 16 vCPUs (AMD EPYC)."]}}